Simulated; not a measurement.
{"formula": "Y3Mg7Ir4", "space_group": "C2/m", "property": "optical response and colour of a metal", "method": {"name": "r²SCAN", "program": "dft", "known_error": "In our tests on 21 metals, its reflectance near 633 nm missed the measured one by 4 percentage points in the median, but by 19 to 28 in copper, TiN and AuAl₂, and in an earlier test by 38 in VN."}, "notes": ["The spectrum is that of independent particles, without local fields or spin–orbit coupling. The free electrons' damping isn't calculated, but taken as 0.1 eV. The transitions between bands are smeared by 0.1 eV, and their lifetimes, which would smooth peaks and dips, are left out.", "A reflectance is a flat surface's at normal incidence, and the colour is that of its mirror reflection in daylight. They and ε are means over polarisations. The film is free-standing and has that mean ε, and the sunlight is AM1.5G. The sphere is far smaller than the wavelength, and a value for a range is a mean over photon energy.", "The lowest plasmon is taken as the first energy at which ε₁ rises through zero with an ε₂ under 2, or under 5 if that zero is sharp. The strongest peak of energy loss can lie far higher. Over 8 eV ε₁ often grazes zero, so the plasmon can be many eV wide, and another zero could have counted. Its energy hasn't been tested against measurement."], "structure": {"cell": {"a": 15.943, "b": 4.139, "c": 10.409, "beta": 124.26}, "sites": [["Y", "2a", 0, 0, 0], ["Y", "4i", 0.2991, 0, 0.2789], ["Mg", "2c", 0, 0, 0.5], ["Mg", "4i", 0.171, 0, 0.4303], ["Mg", "4i", 0.3204, 0, 0.9897], ["Mg", "4i", 0.4875, 0, 0.7135], ["Ir", "4i", 0.1097, 0, 0.8083], ["Ir", "4i", 0.336, 0, 0.7444]], "relaxed_in": "r²SCAN", "starting_structure": "a calculated one from the Alexandria database"}, "values": {"unscreened_plasma_energy_of_free_electrons_eV": 3.28, "least_unscreened_plasma_energy_over_polarisations_eV": 2.8, "polarisation_of_plasmon_and_onset": "in the direction in which the crystal conducts best", "lowest_plasmon_eV": 13.66, "interband_onset_eV": null, "reflectance_percent": {"450 nm": 56, "550 nm": 59, "633 nm": 60, "650 nm": 61}, "permittivity_at_633_nm": {"ε1": -4.7, "ε2": 21}, "interband_ε2": {"0.5 eV": 74, "0.75 eV": 58, "1 eV": 40, "1.25 eV": 32, "1.5 eV": 27, "2 eV": 21, "3 eV": 13, "5 eV": 4.4}, "plasmonic_quality_−ε1/ε2_at_633_nm": 0.22, "colour_CIELAB": {"L*": 81, "a*": 0, "b*": 3, "C*": 3}, "sunlight_absorbed_by_an_opaque_piece_percent": 38, "daylight_through_a_10_nm_film_percent": 23, "width_of_hyperbolic_range_eV": 0.0, "absorption_of_a_small_sphere_in_water_um2_per_um3": {"400 to 700 nm": 16, "700 to 1350 nm": 4.7}, "mean_interband_ε2_from_800_to_2500_nm": 44}, "ground_state": {"method": "r²SCAN", "program": "dft", "energy_above_hull_meV_per_atom": 75, "magnetic_order": "none"}, "notes_on_the_results": {"notes": ["The free electrons' plasma energy is 3.28 eV (3.5 along b, 3.4 at 50° from a and 2.8 at 16° from c). The plasmon is given for light polarised in the direction in which the crystal conducts best. With the transitions between bands, the lowest plasmon lies at 13.66 eV, where that polarisation's ε₁ rises through zero and ε₂, with the free electrons' part, is 0.91.", "For light polarised in the direction in which the crystal conducts best, the ε₂ of the transitions between bands is already over 1 at 0.3 eV, the lowest energy that is looked at, so no onset is given. A clear window, in which it stays under 1 just above the plasmon, is looked for only where the plasmon lies under 5 eV.", "At 633 nm, depending on the polarisation, the reflectance runs from 58 to 64%, a contrast of 6 points.", "The absorption of a small sphere of it in water has no strong, clear peak between 0.5 and 5 eV, but rises to 116 μm² per μm³ by 5 eV. The sphere's plasmon needs ε₁ near −3.5 and a small ε₂.", "From 0.36 eV to 0.78 eV, ε₁ is negative for one polarisation and positive for another. But to count as hyperbolic it has to be larger in size than ε₂ in both, and no such range is 0.05 eV wide. Within that stretch it comes nearest at 0.53 eV, where ε is −28 + 90i nearly perpendicular to the bc plane and 6.9 + 81i at 10° from c."]}, "run_times": {"this_property": ["r²SCAN single point with independent-particle optics (14 atoms, 240 k-points, 205 bands, k·p interpolation between the k-points): 2.0 min on 16 vCPUs (Intel Xeon)."]}}